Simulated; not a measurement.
{"material": "amorphous SiO₂/largely crystalline HfO₂ with an oxide layer of 50% Pr and 50% Zr", "family": "dipole layers between amorphous silica and largely crystalline hafnia", "design": {"dopant": "Zr", "codopant": "Pr", "share": 50}, "added_cations_1e14_per_cm2": {"Pr": 3.63, "Zr": 3.63}, "method": "Learned potentials made this structure. NEP89 quenched the two films, and PET-MAD relaxed them, and then, with every mass set to 25 u, melted the middle of the stack at 5000 K, held it at 3200 K for 4.5 ps, cooled it to 1400 K in 9 ps and then to 100 K, and relaxed it. r²SCAN in our DFT code at 500 eV (PAW, Γ point, dipole correction) then relaxed it for up to 12 steps, towards 0.12 eV/Å. Atoms tagged 0 stayed where the potentials put them, and those tagged 2 moved as one body. The undoped stacks' and crystalline oxides' values were calculated beforehand in our DFT code, with the same PAW files. A threshold shift is the vacuum step of a blank, which is the same stack with a layer of HfO₂, less this stack's. The learned potential is poor for open 4f shells, so it melted La in place of Pr, and only the DFT relaxation tells the two apart. There Pr is trivalent, with its 4f electrons held in the core, so their levels are left out of the gap.", "check_against_measurements": "This method missed its check: for six elements, differences between mean shifts were 0.32 V off, where 0.25 was allowed and predicting no change gives 0.44. That supports a large change's direction, and not its size. The other quantities are unchecked. No measured shift was compared for Pr. No measured shift was compared for Zr.", "limits": "There is no silicon channel, gate metal or fixed charge, and the layer was put at the interface by hand. The potentials have no explicit long-range electrostatics. PET-MAD's energies favour large dipoles more than r²SCAN's do, so it probably exaggerates differences between layers. The slab's free faces can set its gap. The melt's height is fixed by an assumed volume for each oxide, which the added thickness mostly repeats.", "note": "This is one small glass. Its step scatters from glass to glass by 0.6 to 1.2 V, depending on the layer, so only the mean of many is a prediction. A state's shares are as our DFT code divides it among the atoms, and another division would give other shares.", "caution": "Some of these results are doubtful; see the notes after them.", "zero_of_the_shifts": "The blank only adds HfO₂ to HfO₂, which should shift nothing, yet its vacuum step lies 0.26 ± 0.05 V from that of the stack with no layer, for an unknown cause. So the zero of these shifts is unsure by about that much, and those from the blank were mostly more negative than the measured ones.", "threshold_shift_of_all_cells_V": {"mean": -0.477, "standard_error": 0.066, "cells": 127, "mean_from_the_stack_with_no_layer": -0.214}, "r2SCAN": {"vacuum_step_hafnia_less_silica_eV": -0.821, "slab_gap_eV": 3.85, "highest_filled_state_shares": {"O": 0.95, "Si": 0.0, "Hf": 0.03, "Zr": 0.01, "Pr": 0.01}, "lowest_empty_state_shares": {"O": 0.42, "Si": 0.0, "Hf": 0.52, "Zr": 0.05, "Pr": 0.01}, "threshold_shift_V": 0.025, "largest_force_left_eV_per_angstrom": 0.088, "dopants": {"Pr": {"effective_coordination_number": 5.02, "oxygen_bond_angstrom": 2.401, "share_of_its_oxygens_on_Si": 0.35, "share_of_its_oxygens_on_Hf": 0.75}, "Zr": {"effective_coordination_number": 5.15, "oxygen_bond_angstrom": 2.069, "share_of_its_oxygens_on_Si": 0.25, "share_of_its_oxygens_on_Hf": 0.75}}, "Si_O_Si_bridges": 41, "oxygens_on_one_Si": 15, "O_O_bonds": 0}, "structure_from_the_learned_potentials": {"cell_angstrom": [10.5, 10.5, 29.0], "elements": "O Si O O Si O O O Si O O O Si Si O O Si O O Si Si Si O O O O O O O Si Si O O Si O Si Si O Si O O O O O O O Si O O Si O Si O Si O Si O O O Si O O O Si O O Si Si O O O O O O Hf O O Hf O Hf O Hf O O Hf O O O O O O Hf O O Hf Hf O O Hf O Hf O O O O O O Hf Hf Hf O Hf O Hf Hf O Hf O O O O Hf O O O Hf Hf O O Hf O O O Hf O O Hf O O O Hf O O O O O O O O O O O Zr O O O Pr Pr O Pr O O Zr Zr Zr Pr", "tags": "1110100111100111100000000110110111001101000010001111101001101001000010112221222212112121221121211111221121111122211211221122122112221211122212211111111111111111111111", "positions_angstrom": [[2.582, 1.978, 14.307], [9.815, 9.601, 11.884], [5.916, 6.115, 9.055], [5.727, 4.44, 7.145], [3.844, 9.664, 10.327], [9.86, 3.636, 5.746], [4.069, 10.345, 7.484], [9.329, 8.308, 15.259], [1.734, 7.987, 11.487], [7.045, 3.953, 9.6], [6.81, 10.403, 20.217], [3.89, 1.062, 5.142], [5.192, 7.603, 5.93], [5.713, 1.334, 10.692], [1.365, 7.192, 10.125], [3.23, 5.786, 9.022], [1.588, 5.929, 9.126], [2.062, 2.992, 5.494], [9.553, 6.292, 5.904], [6.739, 4.906, 8.303], [4.602, 10.347, 5.939], [10.162, 10.208, 6.371], [0.714, 2.523, 7.682], [4.682, 3.587, 5.057], [3.867, 2.398, 7.4], [0.024, 0.433, 12.408], [4.542, 2.308, 11.154], [0.279, 1.008, 5.574], [8.818, 2.131, 8.905], [8.509, 8.661, 9.25], [3.622, 2.554, 5.78], [2.541, 9.37, 11.202], [2.22, 6.31, 14.774], [5.26, 9.732, 20.01], [6.201, 0.14, 6.106], [4.479, 6.776, 8.773], [8.113, 8.472, 14.169], [0.639, 1.868, 10.056], [4.22, 1.172, 8.426], [3.298, 0.518, 9.593], [7.399, 4.626, 5.169], [4.439, 8.884, 5.232], [8.222, 4.952, 7.616], [5.248, 6.187, 5.135], [5.683, 1.373, 9.05], [1.017, 6.368, 7.611], [5.783, 4.693, 5.553], [9.318, 7.638, 8.239], [0.99, 4.583, 9.839], [0.498, 3.317, 10.828], [4.179, 4.341, 15.598], [3.315, 6.245, 13.589], [8.459, 9.245, 12.736], [8.778, 4.847, 6.07], [5.252, 10.218, 11.088], [7.301, 9.563, 6.609], [8.658, 9.953, 5.83], [1.36, 3.116, 12.158], [2.818, 7.25, 12.402], [10.303, 7.266, 6.995], [7.228, 1.791, 11.062], [10.142, 0.188, 7.926], [4.367, 7.405, 7.3], [8.12, 2.863, 10.171], [7.586, 9.566, 8.212], [0.325, 8.695, 6.341], [10.347, 1.604, 8.693], [0.586, 2.57, 6.066], [9.35, 3.503, 11.052], [6.732, 8.081, 6.207], [0.349, 8.353, 12.213], [4.362, 8.155, 9.777], [8.759, 9.456, 21.928], [5.26, 6.734, 22.127], [1.761, 8.208, 23.513], [8.538, 4.531, 17.761], [3.502, 1.812, 23.937], [0.007, 0.371, 22.407], [5.253, 4.204, 21.931], [0.007, 5.62, 22.414], [5.161, 0.039, 18.383], [5.262, 8.207, 23.518], [3.299, 3.161, 19.848], [0.629, 3.265, 18.614], [7.008, 0.37, 22.414], [6.768, 7.426, 16.517], [7.006, 1.809, 23.942], [5.633, 2.488, 19.187], [0.01, 9.503, 23.88], [1.758, 6.733, 22.125], [6.368, 1.987, 16.578], [0.534, 1.375, 14.123], [1.756, 1.484, 22.121], [0.073, 3.126, 15.027], [8.754, 2.956, 23.518], [1.54, 9.487, 19.815], [5.133, 8.216, 19.485], [5.154, 5.429, 18.065], [9.045, 10.276, 16.079], [2.271, 5.603, 18.067], [1.754, 2.956, 23.514], [7.013, 9.503, 23.89], [8.987, 1.07, 14.578], [10.364, 0.288, 20.32], [3.509, 7.064, 23.937], [2.331, 8.351, 18.425], [10.087, 9.754, 18.021], [5.18, 4.331, 19.76], [10.36, 1.431, 18.648], [3.65, 1.543, 18.744], [0.006, 1.809, 23.938], [3.508, 5.62, 22.412], [8.759, 6.734, 22.126], [5.397, 5.886, 15.865], [7.065, 1.31, 18.344], [8.757, 1.487, 22.125], [8.773, 4.308, 19.698], [3.597, 5.68, 20.292], [3.512, 9.506, 23.889], [0.011, 7.061, 23.941], [0.123, 8.165, 20.177], [8.966, 8.904, 19.575], [5.265, 9.454, 21.932], [5.258, 1.483, 22.128], [7.007, 5.09, 20.266], [8.761, 8.207, 23.515], [7.007, 5.619, 22.415], [10.45, 6.261, 16.486], [8.568, 2.298, 19.515], [3.507, 0.37, 22.411], [6.997, 4.252, 23.892], [1.764, 9.455, 21.928], [8.958, 1.547, 17.189], [5.254, 2.958, 23.517], [4.255, 7.606, 16.675], [10.448, 5.281, 20.299], [8.502, 6.354, 16.907], [8.748, 4.206, 21.934], [7.012, 7.06, 23.943], [1.754, 4.205, 21.931], [3.824, 6.966, 18.54], [10.5, 4.252, 23.888], [3.503, 4.255, 23.889], [4.8, 6.744, 14.029], [4.553, 10.418, 15.624], [3.23, 2.348, 17.048], [0.593, 10.4, 15.504], [8.465, 7.263, 18.701], [3.705, 10.427, 20.313], [7.437, 7.145, 13.617], [9.442, 9.573, 10.278], [1.801, 0.714, 18.694], [5.769, 9.202, 16.612], [7.187, 9.552, 15.005], [3.502, 4.872, 12.774], [7.232, 5.157, 15.606], [6.187, 7.702, 11.898], [8.239, 3.114, 15.421], [7.578, 7.829, 10.253], [1.271, 8.041, 16.15], [5.17, 2.5, 13.753], [7.529, 9.922, 17.618], [4.539, 1.918, 15.502], [1.76, 4.554, 19.692], [3.483, 2.942, 12.721], [1.798, 4.284, 16.09]]}, "structure_after_r2SCAN": {"cell_angstrom": [10.5, 10.5, 29.0], "elements": "O Si O O Si O O O Si O O O Si Si O O Si O O Si Si Si O O O O O O O Si Si O O Si O Si Si O Si O O O O O O O Si O O Si O Si O Si O Si O O O Si O O O Si O O Si Si O O O O O O Hf O O Hf O Hf O Hf O O Hf O O O O O O Hf O O Hf Hf O O Hf O Hf O O O O O O Hf Hf Hf O Hf O Hf Hf O Hf O O O O Hf O O O Hf Hf O O Hf O O O Hf O O Hf O O O Hf O O O O O O O O O O O Zr O O O Pr Pr O Pr O O Zr Zr Zr Pr", "tags": "1110100111100111100000000110110111001101000010001111101001101001000010112221222212112121221121211111221121111122211211221122122112221211122212211111111111111111111111", "positions_angstrom": [[2.562, 1.985, 14.273], [9.765, 9.647, 11.876], [5.92, 6.123, 9.029], [5.727, 4.44, 7.145], [3.812, 9.665, 10.318], [9.86, 3.636, 5.746], [4.069, 10.345, 7.484], [9.324, 8.398, 15.257], [1.665, 8.008, 11.472], [7.018, 3.932, 9.582], [6.668, 10.566, 20.217], [3.89, 1.062, 5.142], [5.192, 7.603, 5.93], [5.685, 1.354, 10.698], [1.325, 7.201, 10.113], [3.222, 5.797, 9.031], [1.578, 5.938, 9.126], [2.062, 2.992, 5.494], [9.553, 6.292, 5.904], [6.739, 4.906, 8.303], [4.602, 10.347, 5.939], [10.162, 10.208, 6.371], [0.714, 2.523, 7.682], [4.682, 3.587, 5.057], [3.867, 2.398, 7.4], [-0.012, 0.462, 12.417], [4.5, 2.332, 11.11], [0.279, 1.008, 5.574], [8.809, 2.118, 8.897], [8.491, 8.653, 9.254], [3.622, 2.554, 5.78], [2.495, 9.375, 11.172], [2.207, 6.383, 14.815], [5.141, 9.872, 19.991], [6.201, 0.14, 6.106], [4.479, 6.776, 8.773], [8.092, 8.562, 14.194], [0.629, 1.882, 10.057], [4.22, 1.172, 8.426], [3.278, 0.517, 9.576], [7.399, 4.626, 5.169], [4.439, 8.884, 5.232], [8.222, 4.952, 7.616], [5.248, 6.187, 5.135], [5.682, 1.353, 9.055], [1.017, 6.368, 7.611], [5.783, 4.693, 5.553], [9.318, 7.638, 8.239], [0.975, 4.589, 9.824], [0.464, 3.336, 10.815], [4.163, 4.4, 15.568], [3.256, 6.291, 13.587], [8.395, 9.324, 12.734], [8.778, 4.847, 6.07], [5.208, 10.237, 11.106], [7.301, 9.563, 6.609], [8.658, 9.953, 5.83], [1.283, 3.146, 12.17], [2.719, 7.277, 12.413], [10.303, 7.266, 6.995], [7.205, 1.798, 11.066], [10.142, 0.188, 7.926], [4.367, 7.405, 7.3], [8.098, 2.854, 10.155], [7.586, 9.566, 8.212], [0.325, 8.695, 6.341], [10.347, 1.604, 8.693], [0.586, 2.57, 6.066], [9.32, 3.519, 11.02], [6.732, 8.081, 6.207], [0.276, 8.38, 12.188], [4.36, 8.16, 9.785], [8.625, 9.592, 21.911], [5.126, 6.869, 22.11], [1.626, 8.344, 23.496], [8.428, 4.614, 17.742], [3.368, 1.948, 23.92], [-0.128, 0.507, 22.39], [5.119, 4.34, 21.914], [-0.128, 5.756, 22.397], [5.064, 0.168, 18.354], [5.128, 8.343, 23.5], [3.184, 3.319, 19.795], [0.588, 3.408, 18.549], [6.874, 0.505, 22.397], [6.704, 7.524, 16.505], [6.871, 1.945, 23.925], [5.535, 2.629, 19.154], [-0.124, 9.639, 23.863], [1.624, 6.869, 22.108], [6.347, 2.092, 16.567], [0.501, 1.433, 14.137], [1.622, 1.62, 22.104], [0.086, 3.177, 15.085], [8.62, 3.092, 23.501], [1.402, 9.612, 19.776], [5.038, 8.355, 19.465], [5.043, 5.539, 18.036], [9.023, 10.371, 16.103], [2.171, 5.766, 18.023], [1.62, 3.091, 23.497], [6.879, 9.639, 23.873], [8.967, 1.164, 14.609], [10.244, 0.428, 20.307], [3.375, 7.199, 23.92], [2.235, 8.469, 18.413], [10.066, 9.848, 18.038], [5.053, 4.456, 19.743], [10.286, 1.596, 18.666], [3.553, 1.68, 18.723], [-0.128, 1.944, 23.921], [3.373, 5.756, 22.395], [8.624, 6.87, 22.109], [5.338, 5.974, 15.842], [6.984, 1.438, 18.357], [8.622, 1.622, 22.108], [8.632, 4.467, 19.698], [3.476, 5.838, 20.263], [3.378, 9.642, 23.871], [-0.123, 7.197, 23.924], [0.001, 8.293, 20.185], [8.855, 9.014, 19.541], [5.131, 9.59, 21.915], [5.124, 1.618, 22.111], [6.868, 5.24, 20.248], [8.626, 8.343, 23.498], [6.873, 5.755, 22.398], [10.351, 6.266, 16.436], [8.475, 2.461, 19.519], [3.373, 0.506, 22.394], [6.863, 4.388, 23.874], [1.63, 9.59, 21.91], [8.904, 1.638, 17.215], [5.12, 3.093, 23.499], [4.188, 7.734, 16.649], [10.323, 5.404, 20.275], [8.426, 6.435, 16.876], [8.614, 4.342, 21.916], [6.877, 7.195, 23.925], [1.62, 4.34, 21.914], [3.745, 7.101, 18.508], [10.365, 4.387, 23.871], [3.368, 4.39, 23.872], [4.75, 6.803, 13.98], [4.585, 10.503, 15.552], [3.186, 2.42, 16.996], [0.565, 10.452, 15.509], [8.41, 7.352, 18.673], [3.603, 10.572, 20.292], [7.398, 7.243, 13.667], [9.402, 9.606, 10.271], [1.706, 0.86, 18.7], [5.72, 9.309, 16.627], [7.197, 9.65, 15.046], [3.39, 4.896, 12.803], [7.164, 5.242, 15.58], [6.181, 7.89, 11.938], [8.271, 3.23, 15.538], [7.566, 7.821, 10.251], [1.204, 8.081, 16.195], [5.114, 2.567, 13.695], [7.488, 10.021, 17.678], [4.53, 2.012, 15.463], [1.645, 4.729, 19.66], [3.418, 2.966, 12.686], [1.797, 4.361, 16.114]]}, "notes_on_the_results": {"known_limit": "Where our DFT code holds a lanthanide's 4f shell in the core, it uses pslibrary's PAW files with an added f projector. That projector was set by agreement with VASP, so a repeat in VASP isn't wholly independent. "}, "run_times": ["melt and quench of 2 cells with the learned potential PET-MAD, 64 runs (166 atoms): 2,256 to 5,454 s each on 4 vCPUs (AMD EPYC, Intel Xeon).", "r²SCAN relaxation in our DFT code, 128 runs (166 atoms): 138 to 1,035 s each on 16 vCPUs (AMD EPYC, Intel Xeon).", "HSE06 single point in our DFT code, 4 runs (166 atoms): 427 to 1,024 s each on 16 vCPUs (AMD EPYC, Intel Xeon)."]}